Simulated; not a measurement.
{"formula": "Sc2MnZnC", "space_group": "P4/mmm", "property": "relaxed structure and formation energy", "method": {"name": "r²SCAN", "program": "dft", "known_error": "On magnetic metals in our tests, it missed measured formation enthalpies by 0.08 eV per atom and volumes by 2% on average. Its competing phases and elements may have used any of our builds. Put on one zero, their energies agreed within 0.13 meV per atom in nine of ten, but about one magnetic run in fifty ended in another state."}, "notes": ["A learned potential took the relaxation's first steps, and DFT finished it. No distortion of lower symmetry was looked for, except any that an order of spins or orbitals brings, so the crystal may be unstable against one.", "The hull is built from a list of measured and predicted phases of these elements, in the same method. Most of those were relaxed by a learned potential and then loosely by DFT, which in a few left the potential's cell as it was.", "In our tests the cohesive energies of 22 transition metals missed by 0.4 eV per atom on average, and a compound carries its elements' errors in proportion.", "The states at the Fermi level are averaged over about 0.1 eV.", "Our list of phases has no other structure of this formula, so none was compared.", "r²SCAN can give a metal moments that are too large, or that the real one lacks, and can choose the wrong order."], "structure": {"cell": {"a": 4.517, "c": 3.896}, "sites": [["Sc", "2e", 0, 0.5, 0.5], ["Mn", "1a", 0, 0, 0], ["Zn", "1c", 0.5, 0.5, 0], ["C", "1b", 0, 0, 0.5]], "relaxed_in": "r²SCAN", "before_relaxation": {"source": "a calculated one from the Open Quantum Materials Database", "space_group": "P4/mmm", "cell": {"a": 4.547, "c": 3.726}, "sites": [["Sc", "2e", 0, 0.5, 0.5], ["Mn", "1a", 0, 0, 0], ["Zn", "1c", 0.5, 0.5, 0], ["C", "1b", 0, 0, 0.5]]}}, "values": {"formation_energy_eV_per_atom": -0.486, "energy_above_hull_meV_per_atom": 0, "cohesive_energy_eV_per_atom": 4.56, "band_gap_eV": 0.0, "states_at_fermi_level_per_eV_per_atom": 0.51, "unenhanced_sommerfeld_coefficient_mJ_per_K2_per_mol_of_atoms": 1.2, "density_g_per_cm3": 4.64, "volume_Å3_per_atom": 15.9, "magnetic_order": "antiferromagnetic", "kind_of_order_is_decided_in_this_method": true, "net_moment_μB_per_formula_unit": 0.0, "dimensions_of_bonding": 3, "is_polar": false, "nearest_neighbours_Å": {"Mn–C": 1.95, "Sc–C": 2.26, "Sc–Zn": 2.98}, "neighbours": {"Sc": "2 C at 2.26 Å (180° apart), 4 Mn at 2.98 Å, 4 Zn at 2.98 Å and 4 Sc at 3.19 Å", "Mn": "2 C at 1.95 Å (180° apart), 8 Sc at 2.98 Å and 4 Zn at 3.19 Å", "Zn": "8 Sc at 2.98 Å and 4 Mn at 3.19 Å [cuboctahedron]", "C": "2 Mn at 1.95 Å (180° apart) and 4 Sc at 2.26 Å [CMn₂Sc₄ octahedron]"}, "shortest_distances_of_other_pairs_Å": {"Mn–Mn": 3.9, "Zn–Zn": 3.9}, "lowest_mixture_of_other_formulas": [{"formula": "Sc3Zn3C", "space_group": "Fd-3m", "share_of_atoms": 0.467, "formation_energy_eV_per_atom": -0.561, "structure_is_from": "Alexandria"}, {"formula": "Sc4C3", "space_group": "I-43d", "share_of_atoms": 0.311, "formation_energy_eV_per_atom": -0.641, "structure_is_from": "the Materials Project"}, {"formula": "Mn", "share_of_atoms": 0.115}, {"formula": "Sc6Mn23", "space_group": "Fm-3m", "share_of_atoms": 0.107, "formation_energy_eV_per_atom": -0.098, "structure_is_by_analogy": true}], "energy_above_that_mixture_meV_per_atom": -15}, "notes_on_the_results": {"notes": ["The formation energy is relative to hcp Sc (ferromagnetic in r²SCAN, unlike the real metal; the moments lower that metal by about 40 meV per Sc atom), antiferromagnetic δ-Mn (lower in r²SCAN than its usual form), hcp Zn and graphite."]}, "run_times": {"relaxation_and_ground_state": ["The learned potential PET-OMat, first guess at the structure, which DFT may not use (5 atoms): 12 s on 4 vCPUs (AMD EPYC).", "r²SCAN single point, 10 runs (spin-polarised): from 8 s (5 atoms, 108 k-points) to 20 s (10 atoms, 288 k-points, light settings) on 4 vCPUs (AMD EPYC), summing to 2.4 min.", "r²SCAN single point (10 atoms, 576 k-points, spin-polarised): 11 s on 16 vCPUs (AMD EPYC).", "r²SCAN relaxation, 2 runs (5 atoms, 448 k-points, spin-polarised): 15 s (2 steps) and 31 s (8 steps) on 4 vCPUs (AMD EPYC).", "r²SCAN relaxation, 2 runs (10 atoms, spin-polarised, 5 steps): 14 s (256 k-points) and 16 s (224 k-points) on 16 vCPUs (AMD EPYC).", "r²SCAN single point with band energies (10 atoms, 576 k-points, bands at 148 k-points, spin-polarised): 21 s on 16 vCPUs (AMD EPYC).", "Together these used 30 vCPU-minutes."]}}